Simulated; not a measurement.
{"formula": "BaTiO3", "space_group": "P4mm", "property": "the gap and the moments in a hybrid functional", "method": {"name": "a hybrid functional, starting from the crystal as relaxed in r²SCAN", "program": "dft", "settings": {"hybrid": "r2SCANh"}, "run_in": "r²SCANh", "as_run": ["The DFT code calculated the crystal as relaxed in r²SCAN, with no atom moved, in r²SCANh, which has 10% exact exchange at every range, with the rest of exchange and correlation from r²SCAN."], "in_general": "Bands and any moments are made self-consistent in the hybrid from the ground state's magnetic order, with atoms held and without spin–orbit coupling. The less a crystal screens, the more exact exchange it needs. In our tests against 125 nonmagnetic solids' measured gaps, HSE06 was mostly nearer where PBE0 gave under 5 eV, which averaged 0.5 too wide. PBE0 was nearer above. Beyond 6.5 eV both fell short. The DFT code gives the levels and the moments, and our own scripts find the band edges among them."}, "notes": ["The DFT code calculated the crystal as relaxed in r²SCAN, with no atom moved, in r²SCANh, which has 10% exact exchange at every range, with the rest of exchange and correlation from r²SCAN."], "structure": {"cell": {"a": 3.972, "c": 4.113}, "sites": [["Ba", "1a", 0, 0, 0], ["Ti", "1b", 0.5, 0.5, 0.4819], ["O", "1b", 0.5, 0.5, 0.0391], ["O", "2c", 0.5, 0, 0.5221]], "relaxed_in": "r²SCAN", "starting_structure": "a measured one from the Crystallography Open Database"}, "values": {"band_gap_by_r²SCANh_in_eV": 3.05}, "notes_on_the_results": {"notes": ["Band gap (r²SCANh): 3.05 eV, indirect, from A to Γ. The least direct gap is 3.52 eV, at Γ. r²SCAN's own gap is 2.23 eV, and its least direct gap is 2.70 eV."]}, "run_times": {"this_calculation": ["r²SCANh single point (5 atoms, 128 k-points): 9 s on 16 vCPUs (Intel Xeon)."]}}